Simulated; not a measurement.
{"formula": "MoMnFe4", "space_group": "F-43m", "property": "relaxed structure and formation energy", "method": {"name": "r²SCAN", "program": "dft", "known_error": "On magnetic metals in our tests, it missed measured formation enthalpies by 0.08 eV per atom and volumes by 2% on average. Its competing phases and elements may have used any of our builds. Put on one zero, their energies agreed within 0.13 meV per atom in nine of ten, but about one magnetic run in fifty ended in another state."}, "notes": ["A learned potential took the relaxation's first steps, and DFT finished it. No distortion of lower symmetry was looked for, except any that an order of spins or orbitals brings, so the crystal may be unstable against one.", "The hull is built from a list of measured and predicted phases of these elements, in the same method. Most of those were relaxed by a learned potential and then loosely by DFT, which in a few left the potential's cell as it was.", "In our tests the cohesive energies of 22 transition metals missed by 0.4 eV per atom on average, and a compound carries its elements' errors in proportion.", "The states at the Fermi level are averaged over about 0.1 eV.", "The formation energy is relative to bcc Mo, antiferromagnetic δ-Mn (lower in r²SCAN than its usual form) and ferromagnetic bcc Fe.", "Our list of phases has no other structure of this formula, so none was compared.", "r²SCAN puts the magnetic metals Cr, Fe and Co too low in energy beside many of their compounds, so one that has been made can seem unstable, most of all where that element is among its competing phases. In our tests, the formation energies of CoSb, Co₂P, Zr₂Co, HfCo₂, FeGe, FeSi and Cr₃Si lay about 0.1 to 0.2 eV per atom above measured ones, but those of Pt's alloys with Cr or Fe (CrPt₃, FePt, FePt₃ and Fe₃Pt) lay about as far below.", "r²SCAN can give a metal moments that are too large, or that the real one lacks, and can choose the wrong order."], "values": {"formation_energy_eV_per_atom": 0.083, "energy_above_hull_meV_per_atom": 83, "cohesive_energy_eV_per_atom": 4.5, "band_gap_eV": 0.0, "states_at_fermi_level_per_eV_per_atom": 0.67, "unenhanced_sommerfeld_coefficient_mJ_per_K2_per_mol_of_atoms": 1.59, "density_g_per_cm3": 8.11, "volume_Å3_per_atom": 12.78, "magnetic_order": "ferrimagnetic", "kind_of_order_is_decided_in_this_method": true, "net_moment_μB_per_formula_unit": 12.13, "dimensions_of_bonding": 3, "is_polar": false, "nearest_neighbours_Å": {"Fe–Fe": 2.38, "Mn–Fe": 2.8, "Mo–Fe": 2.8}, "neighbours": {"Mo": "12 Fe at 2.80 Å and 4 Mn at 2.92 Å", "Mn": "12 Fe at 2.80 Å and 4 Mo at 2.92 Å", "Fe": "6 Fe (3 at 2.38 and 3 at 2.39 Å), 3 Mn at 2.80 Å and 3 Mo at 2.80 Å [icosahedron]"}, "lowest_mixture_of_other_formulas": [{"formula": "Fe", "share_of_atoms": 0.667}, {"formula": "Mn", "share_of_atoms": 0.167}, {"formula": "Mo", "share_of_atoms": 0.167}], "energy_above_that_mixture_meV_per_atom": 83}, "structure": {"cell": {"a": 6.744}, "sites": [["Mo", "4a", 0, 0, 0], ["Mn", "4c", 0.25, 0.25, 0.25], ["Fe", "16e", 0.6247, 0.6247, 0.6247]], "relaxed_in": "r²SCAN", "before_relaxation": {"source": "a calculated one from the Alexandria database", "space_group": "F-43m", "cell": {"a": 6.652}, "sites": [["Mo", "4a", 0, 0, 0], ["Mn", "4c", 0.25, 0.25, 0.25], ["Fe", "16e", 0.6248, 0.6248, 0.6248]]}}, "run_times": {"relaxation_and_ground_state": ["The learned potential PET-OMat, first guess at the structure, which DFT may not use (6 atoms): 13 s on 4 vCPUs (Intel Xeon).", "r²SCAN single point, 2 runs (6 atoms, spin-polarised): 8 s (5×5×5 k-mesh) and 19 s (8×8×8 k-mesh, light settings) on 4 vCPUs.", "r²SCAN relaxation (6 atoms, 8×8×8 k-mesh, spin-polarised, 5 steps): 14 s on 4 vCPUs (AMD EPYC).", "r²SCAN relaxation, 2 runs (12 atoms, 256 k-points, spin-polarised): 16 s (5 steps) and 57 s (7 steps) on 16 vCPUs (AMD EPYC).", "r²SCAN single point, 9 runs (spin-polarised): from 8 s (6 atoms, 8×8×8 k-mesh, light settings) to 27 s (12 atoms, 256 k-points, light settings) on 4 vCPUs, summing to 2.6 min.", "r²SCAN single point, 3 runs (12 atoms, spin-polarised): from 13 s (256 k-points, light settings) to 40 s (784 k-points) on 16 vCPUs, summing to 69 s.", "r²SCAN single point with band energies (6 atoms, 11×11×11 k-mesh, bands at 108 k-points, spin-polarised): 25 s on 4 vCPUs (AMD EPYC).", "Together these used 54 vCPU-minutes."]}}